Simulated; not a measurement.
{"formula": "PdAuF4", "space_group": "C2/c", "property": "surface energy and work function", "of": {"face": "(0 0 1)", "terminations": ["F, with PdF2 at 0.16 Å beneath it as cut", "Au, with F at 0.91 Å beneath it as cut"]}, "method": {"name": "r²SCAN on a slab", "program": "dft", "known_error": "In our r²SCAN tests on four faces of Fe and Ni, work functions were 0.25 to 1.0 eV too low, and Fe's mean surface energy matched measurement; other magnets' are untested."}, "notes": ["The slab was started in the crystal's magnetic order, and no other was tried at the face.", "The surface stress is rough: in our test on one face of a metal, it went from 0.8 to 1.9 N/m with the mesh and the thickness.", "The moments are sizes, for each element's outermost atoms, however deep those lie. Each is within a sphere whose radius is about 0.4 of its atom's shortest bond, so a change in that bond at the face changes the value by that alone.", "The cut breaks 4.4 Pd–F (2.19 Å) and 2.2 Au–F (2.01 Å) bonds per nm², for the two new faces together.", "The slab's two sides differ, so its energy and stress are their means, and any pair of numbers is in the order of the terminations.", "The slab is bare and stoichiometric. A learned potential (PET-OMat) chose its cut and starting positions, from which r²SCAN relaxed it, with its middle held. A reconstruction may have been missed, and no other thickness was tried.", "The values leave out spin–orbit coupling.", "The remaining notes are on the crystal's structure and ground state.", "Without a U, r²SCAN can turn an insulating oxide or halide with moments into a metal.", "r²SCAN can give a metal moments that are too large, or that the real one lacks, and can choose the wrong order."], "caution": "Some of these results are doubtful; see the notes after them.", "structure": {"cell": {"a": 7.008, "b": 12.857, "c": 5.419, "beta": 128.07}, "sites": [["Pd", "4e", 0, 0.3109, 0.25], ["Au", "4a", 0, 0, 0], ["F", "8f", 0.1842, 0.4237, 0.2124], ["F", "8f", 0.1992, 0.1993, 0.249]], "relaxed_in": "r²SCAN", "starting_structure": "a calculated one from the Alexandria database", "slab": {"atoms": 72, "thickness_A": 12.8, "surface_cell": {"a": 7.01, "b": 12.86, "gamma": 90.0}}}, "values": {"mean_surface_energy_J_per_m2": 0.34, "work_function_eV": [7.23, 6.53], "mean_tensile_surface_stress_averaged_over_directions_N_per_m": 0.8, "outer_atoms_move_out_from_slab_middle_A": [{"F": -0.13}, {"Au": -0.61}], "moment_within_spheres_of_topmost_atoms_μB": [{"Pd": 0.57}, {"Pd": 0.01}], "their_moment_within_spheres_in_the_crystal_μB": [{"Pd": 0.83}, {"Pd": 0.83}]}, "ground_state": {"method": "r²SCAN", "program": "dft", "energy_above_hull_meV_per_atom": 95, "magnetic_order": "antiferromagnetic"}, "notes_on_the_results": {"notes": ["Relaxing forms new Au–F bonds of 2.01 Å in place of severed ones.", "It moves Au atoms by up to 2.2 Å, so the values are of a face that has rearranged, and may no longer end as it was cut.", "The atoms of so soft a crystal can stay where the learned potential left them, with forces under the limit, so the outer atoms' moves are unsure.", "Another cut of this face gives 0.37 J/m²."]}, "run_times": {"this_property": ["The learned potential PET-OMat, first guess at the structure, which DFT may not use (24 atoms): 14 s on 4 vCPUs (AMD EPYC).", "The learned potential PET-OMat, screening and relaxations of candidate slabs, 5 runs: from 2.2 min (at most 96 atoms, 1 face) to 11 min (at most 96 atoms, 12 faces) on 16 vCPUs, summing to 22 min.", "r²SCAN relaxation in a fixed cell, 6 runs (spin-polarised, cell with vacuum): from 5.2 min (48 atoms, 28 k-points, 9 steps) to 39 min (72 atoms, 21 k-points, 14 steps) on 16 vCPUs (Intel Xeon), summing to 87 min.", "r²SCAN single point, 9 runs (spin-polarised): from 2.9 min (24 atoms, 640 k-points) to 18 min (72 atoms, 40 k-points, cell with vacuum) on 16 vCPUs (Intel Xeon), summing to 73 min.", "Together these used 49 vCPU-hours.", "These runs were for 6 cuts of its faces together."]}}